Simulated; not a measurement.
{"formula": "C10H8CdCl2N2", "space_group": "Pban", "property": "Seebeck coefficient against doping and temperature", "of": {"carriers": "holes"}, "method": {"name": "Boltzmann equation at a constant relaxation time, on r²SCAN's bands with spin–orbit coupling and without rVV10", "program": "The DFT code and BoltzTraP2 26.3.1", "known_error": "In our only tests with gaps over 1 eV in r²SCAN, on three oxides and TiCoSb, whose gaps reach 2.2 eV, it fell short of all 14 measured coefficients, typically by a third. Our checks add no k-points between the lines that a note describes, so a value can occasionally be off by several times what they show, above all where many bands cross near an edge, as in a supercell."}, "notes": ["Each mass is that of one parabolic band with as many holes and the same conductivity or Seebeck coefficient.", "While one sign of carrier conducts, the coefficient depends on how the relaxation time changes with energy, and not on its length. The second set of values has scattering in proportion to the density of states, which in doped crystals missed measurements by more, nearly always falling short, and sometimes had the wrong sign.", "The highest power factor is sought among the dopings of 10¹⁷ to 10²¹ per cm³ that give the coefficient the carriers' own sign, and leave the Fermi level within 0.5 eV of the gap.", "Doping only moves the Fermi level in the static crystal's bands, which is crude at 10²¹ per cm³. Phonon drag and polarons are left out, and whether the crystal can be so doped or so heated isn't calculated.", "The remaining notes are on the crystal's structure and ground state.", "The gap in r²SCAN+rVV10 is typically 20 to 30% too narrow, by our tests."], "caution": "Some of these results are doubtful; see the notes after them.", "structure": {"origin_choice": 2, "cell": {"a": 11.729, "b": 12.008, "c": 3.721}, "sites": [["N", "4g", 0.0506, 0.25, 0], ["H", "8m", 0.0429, 0.0869, 0.1677], ["H", "8m", 0.1686, 0.5783, 0.1708], ["Cd", "2a", 0.25, 0.25, 0], ["C", "4g", 0.6872, 0.25, 0], ["C", "8m", 0.0079, 0.6585, 0.0904], ["C", "8m", 0.1258, 0.6545, 0.0914], ["Cl", "4j", 0.25, 0.094, 0.5]], "relaxed_in": "r²SCAN+rVV10", "starting_structure": "a measured one from the Crystallography Open Database"}, "values": {"net_doping_per_cm3": [1e+18, 1e+19, 1e+20, 1e+21], "seebeck_coefficient_microvolt_per_K": {"300 K": [682, 484, 285, 91], "600 K": [739, 541, 342, 147], "900 K": [775, 576, 378, 182]}, "seebeck_coefficient_with_scattering_by_density_of_states_microvolt_per_K": {"300 K": [677, 478, 278, 74], "600 K": [722, 524, 325, 126], "900 K": [756, 557, 359, 160]}, "seebeck_coefficient_by_axis_microvolt_per_K": {"a": {"300 K": [761, 562, 363, 145], "600 K": [787, 588, 389, 182], "900 K": [805, 606, 408, 205]}, "b": {"300 K": [null, null, null, null], "600 K": [null, null, null, null], "900 K": [null, null, null, null]}, "c": {"300 K": [675, 476, 277, 80], "600 K": [730, 531, 333, 137], "900 K": [766, 568, 370, 174]}}, "conductivity_over_relaxation_time_1e18_per_ohm_m_s": {"300 K": [0.011, 0.11, 1.1, 8.8], "600 K": [0.008, 0.08, 0.79, 6.8], "900 K": [0.0062, 0.062, 0.61, 5.4]}, "conductivity_over_relaxation_time_by_axis_1e18_per_ohm_m_s": {"a": {"300 K": [0.0017, 0.017, 0.17, 2.3], "600 K": [0.002, 0.02, 0.2, 2.1], "900 K": [0.0018, 0.018, 0.18, 1.8]}, "b": {"300 K": [null, null, null, null], "600 K": [null, null, null, null], "900 K": [null, null, null, null]}, "c": {"300 K": [0.031, 0.31, 3.0, 23], "600 K": [0.021, 0.21, 2.0, 17], "900 K": [0.015, 0.15, 1.5, 13]}}, "fermi_level_below_the_valence_band_top_eV": {"300 K": [-0.16, -0.1, -0.04, 0.05], "600 K": [-0.36, -0.24, -0.12, 0.02], "900 K": [-0.58, -0.4, -0.22, -0.02]}, "conductivity_mass_in_electron_masses": {"300 K": [2.5, 2.5, 2.6, 3.2], "600 K": [3.5, 3.5, 3.6, 4.1], "900 K": [4.6, 4.6, 4.6, 5.2]}, "seebeck_mass_in_electron_masses": {"300 K": [4.3, 4.3, 4.2, 3.2], "600 K": [3.4, 3.4, 3.3, 3.0], "900 K": [2.9, 2.9, 2.9, 2.7]}, "highest_power_factor_over_relaxation_time_1e10_W_per_m_K2_s": {"300 K": 11, "600 K": 16, "900 K": 18}, "doping_at_that_power_factor_per_cm3": {"300 K": 3e+20, "600 K": 6e+20, "900 K": 9e+20}, "seebeck_coefficient_at_that_power_factor_microvolt_per_K": {"300 K": 185, "600 K": 188, "900 K": 191}, "gap_of_these_bands_eV": 3.04}, "ground_state": {"method": "r²SCAN+rVV10", "program": "dft", "energy_above_hull_meV_per_atom": 189, "magnetic_order": "none"}, "notes_on_the_results": {"notes": ["The bands have a gap of 3.04 eV, against a gap of 3.05 eV without spin–orbit coupling.", "The sums count the calculated bands' states within 1.2 eV of the band edges, with BoltzTraP2's limit on the Fermi function's argument (fd._FD_XMAX) set to 60. For the second set, our script finds the mean squared velocity at each energy in bins of 0.005 meV, on up to eight randomly shifted k-meshes.", "BoltzTraP2 interpolated the bands from 147 k-points that symmetry leaves distinct, and misses further points near the edges by about 2 meV. The crystal's lattice planes lie up to 12.0 Å apart, so each k-point near a band edge was put on a line of 12 across the zone, at right angles to those planes. As a check, the sums were repeated with lines of half as many, and with a Fourier series that is smoother from one line to the next, each time with other random shifts. That changes the given tables of Seebeck coefficients and conductivities by 3% or less, with a coefficient's size taken as at least 86 μV/K and at most 500. Any that it changes by over 5%, or doesn't give, is null, as is an axis's coefficient wherever its conductivity is. So is any mass or power factor that rests on one, or itself changes by over 10%, or whose best doping isn't settled.", "The values without an axis are for grains of all orientations side by side. It can conduct under 5% as well along b as it does at best, so the coefficient there is of little use."]}, "run_times": {"this_property": ["r²SCAN single point (46 atoms, 20 k-points): 20 s on 4 vCPUs (AMD EPYC).", "r²SCAN single point (46 atoms, 90 k-points): 13 s on 16 vCPUs (AMD EPYC).", "r²SCAN single point with band energies, 2 runs (46 atoms, 20 k-points): 6 s (bands at 8 k-points) and 17 s (bands at 59 k-points) on 16 vCPUs (AMD EPYC).", "r²SCAN+SOC single point with band energies, 3 runs (46 atoms, 20 k-points): from 17 s (bands at 24 k-points) to 69 s (bands at 69 k-points) on 16 vCPUs, summing to 1.8 min.", "r²SCAN+SOC single point with band energies (46 atoms, 20 k-points, bands at 95 k-points): 5.5 min on 16 vCPUs (Intel Xeon).", "BoltzTraP2, band interpolation and Boltzmann transport, 3 runs (46 atoms, 22 bands): from 15 s to 17 s (both of those: 147 irreducible k-points) on 4 vCPUs (AMD EPYC), summing to 48 s.", "Together these used 2.2 vCPU-hours."]}}